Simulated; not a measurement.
{"formula": "Ta3ReRu", "space_group": "P4/mmm", "property": "plasma frequency and Fermi velocity", "method": {"name": "r²SCAN", "program": "The DFT code and BoltzTraP2 26.3.1", "known_error": "In our tests on 28 metals, its plasma frequencies missed the measured ones by 13% in the median and were mostly too high, most of all in the magnets Fe and FeSn, at 1.7 and 2.6 times the measured."}, "notes": ["BoltzTraP2 interpolated the bands from 14558 irreducible k-points. The sums over the Fermi surface are at 300 K, without spin–orbit coupling. The plasma frequency is Drude's, unscreened. All electrons are taken to have one mean free path λ, which isn't calculated. Correlations that make electrons heavier are left out.", "These are the figures of the magnetic order that is given, and can change much with that order.", "The remaining notes are on the crystal's structure and ground state.", "The magnetic orders were compared without spin–orbit coupling, which is strong on Ru, and can change which is lowest."], "caution": "The crystal's structure or ground state is in some doubt; see the notes after the results.", "structure": {"cell": {"a": 3.191, "c": 16.071}, "sites": [["Ta", "1a", 0, 0, 0], ["Ta", "1d", 0.5, 0.5, 0.5], ["Ta", "2g", 0, 0, 0.196], ["Ta", "2g", 0, 0, 0.3925], ["Re", "2h", 0.5, 0.5, 0.292], ["Ru", "2h", 0.5, 0.5, 0.0963]], "relaxed_in": "r²SCAN", "starting_structure": "a calculated one, made by putting other elements into a structure from the Materials Project or the Crystallography Open Database and relaxing it with the learned potential PET-OMat"}, "values": {"plasma_frequency_eV": 4.21, "rms_fermi_velocity_1e5_m_per_s": 4.57, "resistivity_times_mean_free_path_1e-16_ohm_m2": 13.5, "lowest_plasma_frequency_eV": 2.43, "highest_plasma_frequency_eV": 4.86, "resistivity_times_mean_free_path_along_best_axis_1e-16_ohm_m2": 10.1, "resistivity_times_mean_free_path_along_worst_axis_1e-16_ohm_m2": 40.4, "spin_polarisation_of_current_percent": 6}, "ground_state": {"method": "r²SCAN", "program": "dft", "energy_above_hull_meV_per_atom": 56, "magnetic_order": "ferromagnetic", "kind_of_order_is_decided_in_this_method": false}, "notes_on_the_results": {"notes": ["The plasma frequency is 4.86 eV in the ab plane and 2.43 along c, with a root mean square of 4.21.", "The resistivity times λ is 10.1 × 10⁻¹⁶ Ω m² in the ab plane and 40.4 along c, with a harmonic mean of 13.5.", "The mean plasma frequency is 3.06 eV for the majority spin and 2.89 eV for the minority spin, which add in squares. In these sums the two spins have 0.33 and 0.20 states per eV and atom, with root-mean-square velocities of 4.19 and 5.14 × 10⁵ m/s. With one relaxation time, the current's spin polarisation is 6%, in favour of the majority spin.", "The remaining notes are on the crystal's structure and ground state.", "The magnetic order is undecided, since the lowest states are too close to rank with confidence. DFT often gives a metal weak moments that the real one lacks, so this one's may not be real."]}, "run_times": {"this_property": ["r²SCAN single point with band energies, 49 runs (10 atoms, 512 k-points, spin-polarised): from 19 s (bands at 57 k-points) to 84 s (bands at 582 k-points) on 16 vCPUs, summing to 36 min.", "BoltzTraP2, band interpolation and Boltzmann transport, 5 runs (10 atoms): from 5 s (19 bands, 57 irreducible k-points) to 31 s (19 bands, 1,995 irreducible k-points) on 4 vCPUs (AMD EPYC), summing to 56 s.", "BoltzTraP2, band interpolation and Boltzmann transport, 2 runs (10 atoms, 19 bands): 2.8 min (5,400 irreducible k-points) and 17 min (14,558 irreducible k-points) on 32 vCPUs (AMD EPYC).", "Together these used 20 vCPU-hours."]}}